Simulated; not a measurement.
{"formula": "Y6Pd5Sn", "space_group": "Cmmm", "property": "optical response and colour of a metal", "method": {"name": "r²SCAN", "program": "dft", "known_error": "In our tests on 21 metals, its reflectance near 633 nm missed the measured one by 4 percentage points in the median, but by 19 to 28 in copper, TiN and AuAl₂, and in an earlier test by 38 in VN."}, "notes": ["The spectrum is that of independent particles, without local fields or spin–orbit coupling. The free electrons' damping isn't calculated, but taken as 0.1 eV. The transitions between bands are smeared by 0.1 eV, and their lifetimes, which would smooth peaks and dips, are left out.", "A reflectance is a flat surface's at normal incidence, and the colour is that of its mirror reflection in daylight. They and ε are means over polarisations. The film is free-standing and has that mean ε, and the sunlight is AM1.5G. The sphere is far smaller than the wavelength, and a value for a range is a mean over photon energy. The dip is the lowest clear local minimum from 390 to 750 nm, and its place is only rough.", "The lowest plasmon is taken as the first energy at which ε₁ rises through zero with an ε₂ under 2, or under 5 if that zero is sharp. The strongest peak of energy loss can lie far higher. Over 8 eV ε₁ often grazes zero, so the plasmon can be many eV wide, and another zero could have counted. Its energy hasn't been tested against measurement."], "structure": {"cell": {"a": 5.01, "b": 15.046, "c": 7.11}, "sites": [["Y", "4k", 0, 0, 0.2358], ["Y", "8n", 0, 0.3282, 0.2459], ["Pd", "2b", 0.5, 0, 0], ["Pd", "4i", 0, 0.1659, 0], ["Pd", "4j", 0, 0.1574, 0.5], ["Sn", "2c", 0.5, 0, 0.5]], "relaxed_in": "r²SCAN", "starting_structure": "a calculated one from the Alexandria database"}, "values": {"unscreened_plasma_energy_of_free_electrons_eV": 3.75, "least_unscreened_plasma_energy_over_polarisations_eV": 3.62, "polarisation_of_plasmon_and_onset": "none, as they are those of the mean ε", "lowest_plasmon_eV": 11.27, "interband_onset_eV": null, "reflectance_percent": {"450 nm": 30, "550 nm": 42, "633 nm": 48, "650 nm": 50}, "permittivity_at_633_nm": {"ε1": -2.3, "ε2": 8.9}, "dip_in_reflectance": {"wavelength_nm": 430, "reflectance_percent": 28}, "interband_ε2": {"0.5 eV": 75, "0.75 eV": 45, "1 eV": 27, "1.25 eV": 16, "1.5 eV": 11, "2 eV": 8.8, "3 eV": 6.5, "5 eV": 10}, "plasmonic_quality_−ε1/ε2_at_633_nm": 0.26, "colour_CIELAB": {"L*": 71, "a*": 1, "b*": 15, "C*": 15}, "sunlight_absorbed_by_an_opaque_piece_percent": 42, "daylight_through_a_10_nm_film_percent": 47, "width_of_hyperbolic_range_eV": 0.0, "absorption_of_a_small_sphere_in_water_um2_per_um3": {"400 to 700 nm": 27, "700 to 1350 nm": 7.8}, "mean_interband_ε2_from_800_to_2500_nm": 31}, "ground_state": {"method": "r²SCAN", "program": "dft", "energy_above_hull_meV_per_atom": 73, "magnetic_order": "none"}, "notes_on_the_results": {"notes": ["The free electrons' plasma energy is 3.75 eV (3.6 along a, 3.6 along b and 4.0 along c). The mean ε₁ first rises through zero at 2.51 eV, but with an ε₂ of 7.0 that is too damped to count as a plasmon. The lowest zero that is sharp, or has little loss, is the plasmon at 11.27 eV.", "Up to 8 eV, the mean ε₂ of the transitions between bands has a local peak of 11 at 4.7 eV. It is already over 1 at 0.3 eV, the lowest energy that is looked at, so no onset is given. A clear window, in which it stays under 1 just above the plasmon, is looked for only where the plasmon lies under 5 eV.", "At 633 nm, depending on the polarisation, it reflects 50% along a, 50% along b and 44% along c, a contrast of 6 points.", "Between 0.5 and 5 eV, a small sphere of it in water absorbs with its most prominent peak at 2.52 eV, where its cross-section for each volume is 31 μm² per μm³ and ε is −0.06 + 6.4i for the polarisation that absorbs most. By 5 eV that cross-section has risen further, to 50. The sphere's plasmon needs ε₁ near −3.5 and a small ε₂.", "From 2.46 eV to 2.59 eV, ε₁ is negative for one polarisation and positive for another, and that is the widest of several such stretches. But to count as hyperbolic it has to be larger in size than ε₂ in both, and no such range is 0.05 eV wide. Within that stretch it comes nearest at 2.49 eV, where ε is −0.21 + 6.5i along a, 0.23 + 6.2i along b and −0.30 + 8.4i along c."]}, "run_times": {"this_property": ["r²SCAN single point with independent-particle optics (12 atoms, 216 k-points, 108-point k-mesh for the optics, 218 bands, k·p interpolation between the k-points): 3.7 min on 4 vCPUs (Intel Xeon)."]}}